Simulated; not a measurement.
{"formula": "Sr3In4Pb", "space_group": "Cmcm", "property": "Seebeck coefficient against doping and temperature", "of": {"carriers": "electrons"}, "method": {"name": "Boltzmann equation at a constant relaxation time, on r²SCAN's bands with spin–orbit coupling", "program": "The DFT code and BoltzTraP2 26.3.1", "known_error": "In our tests on six undoped semimetals at 300 K, it had the wrong sign in four, and missed the measured coefficients by 9 to 177 μV/K. In later tests with the DFT code on ScAs and WSi₂, whose bands overlap by over 1 eV, it had the right signs, and missed their small coefficients by up to 7 μV/K. Our only test on a doped crystal whose bands overlap by over 0.1 eV in r²SCAN was Cu₃SbSe₄, which is really a semiconductor, and there it missed measured coefficients by up to 340 μV/K. Our checks add no k-points between the lines that a note describes, so a value can occasionally be off by several times what they show, above all where many bands cross near an edge, as in a supercell."}, "notes": ["Each mass is that of one parabolic band with as many electrons and the same conductivity or Seebeck coefficient. Those are of the electrons alone, and count the undoped crystal's own among them.", "The values without an axis are for grains of all orientations side by side.", "While one sign of carrier conducts, the coefficient depends on how the relaxation time changes with energy, and not on its length. The second set of values has scattering in proportion to the density of states, which in doped crystals missed measurements by more, nearly always falling short, and sometimes had the wrong sign. Among undoped semimetals it had the measured sign in CoSi, NbP, NbAs, TaAs and ScAs, but on r²SCAN's bands not in Fe₂VAl.", "Doping only moves the Fermi level in the static crystal's bands, which is crude at 10²¹ per cm³. Phonon drag and polarons are left out, and whether the crystal can be so doped or so heated isn't calculated."], "caution": "Some of these results are doubtful; see the notes after them.", "structure": {"cell": {"a": 5.126, "b": 11.876, "c": 16.624}, "sites": [["Sr", "4c", 0, 0.1365, 0.25], ["Sr", "8f", 0, 0.4071, 0.1079], ["In", "8f", 0, 0.115, 0.0347], ["In", "8f", 0, 0.2941, 0.5968], ["Pb", "4c", 0, 0.8438, 0.25]], "relaxed_in": "r²SCAN", "starting_structure": "a calculated one from the Materials Project"}, "values": {"net_doping_per_cm3": [1e+18, 1e+19, 1e+20, 1e+21], "seebeck_coefficient_microvolt_per_K": {"300 K": [1, 1, 0, -13], "600 K": [2, 2, -1, -20], "900 K": [3, 3, 1, -20]}, "seebeck_coefficient_with_scattering_by_density_of_states_microvolt_per_K": {"300 K": [30, 30, 33, 31], "600 K": [38, 38, 42, 51], "900 K": [38, 38, 41, 55]}, "seebeck_coefficient_by_axis_microvolt_per_K": {"a": {"300 K": [10, 10, 9, -2], "600 K": [14, 14, 13, -5], "900 K": [14, 14, 13, -4]}, "b": {"300 K": [1, 0, -1, -12], "600 K": [0, 0, -2, -19], "900 K": [-1, -1, -3, -19]}, "c": {"300 K": [-25, -25, -28, -33], "600 K": [-31, -32, -37, -52], "900 K": [-20, -20, -27, -55]}}, "conductivity_over_relaxation_time_1e18_per_ohm_m_s": {"300 K": [59, 59, 59, 65], "600 K": [62, 62, 62, 67], "900 K": [66, 66, 66, 69]}, "conductivity_over_relaxation_time_by_axis_1e18_per_ohm_m_s": {"a": {"300 K": [98, 98, 96, 90], "600 K": [100, 100, 100, 95], "900 K": [110, 110, 110, 100]}, "b": {"300 K": [50, 50, 50, 55], "600 K": [52, 52, 52, 56], "900 K": [54, 54, 54, 57]}, "c": {"300 K": [30, 30, 32, 51], "600 K": [33, 33, 34, 49], "900 K": [38, 38, 38, 48]}}, "undoped_seebeck_coefficient_microvolt_per_K": {"300 K": 1, "600 K": 2, "900 K": 3}, "undoped_seebeck_coefficient_with_scattering_by_density_of_states_microvolt_per_K": {"300 K": 30, "600 K": 38, "900 K": 37}, "undoped_seebeck_coefficient_by_axis_microvolt_per_K": {"a": {"300 K": 10, "600 K": 14, "900 K": 14}, "b": {"300 K": 1, "600 K": 0, "900 K": -1}, "c": {"300 K": -25, "600 K": -31, "900 K": -20}}, "undoped_conductivity_over_relaxation_time_1e18_per_ohm_m_s": {"300 K": 59, "600 K": 62, "900 K": 66}, "undoped_conductivity_over_relaxation_time_by_axis_1e18_per_ohm_m_s": {"a": {"300 K": 98, "600 K": 100, "900 K": 110}, "b": {"300 K": 50, "600 K": 52, "900 K": 54}, "c": {"300 K": 30, "600 K": 33, "900 K": 38}}, "undoped_carriers_of_each_sign_per_cm3": {"300 K": 3.2e+20, "600 K": 3.9e+20, "900 K": 5e+20}, "fermi_level_above_the_conduction_band_bottom_eV": {"300 K": [0.33, 0.34, 0.35, 0.45], "600 K": [0.32, 0.32, 0.34, 0.44], "900 K": [0.3, 0.31, 0.32, 0.42]}, "conductivity_mass_in_electron_masses": {"300 K": [0.42, 0.42, 0.44, 0.63], "600 K": [0.51, 0.51, 0.52, 0.7], "900 K": [0.63, 0.63, 0.64, 0.8]}, "seebeck_mass_in_electron_masses": {"300 K": [0.98, 0.99, 1.0, 1.4], "600 K": [1.1, 1.1, 1.1, 1.4], "900 K": [1.2, 1.2, 1.2, 1.4]}, "highest_power_factor_over_relaxation_time_1e10_W_per_m_K2_s": {"300 K": 1.0, "600 K": 2.7, "900 K": 2.7}, "doping_at_that_power_factor_per_cm3": {"300 K": 1e+21, "600 K": 1e+21, "900 K": 1e+21}, "seebeck_coefficient_at_that_power_factor_microvolt_per_K": {"300 K": -13, "600 K": -20, "900 K": -20}, "overlap_of_these_bands_eV": 0.67}, "ground_state": {"method": "r²SCAN", "program": "dft", "energy_above_hull_meV_per_atom": 14, "magnetic_order": "none"}, "notes_on_the_results": {"notes": ["The undoped crystal's own electrons and holes change the coefficient by 10 μV/K or more up to 10²¹ per cm³ at 300 K, up to 10²¹ at 600 K and up to 10²¹ at 900 K, and the second set's often at heavier doping and lower temperature too. Those values, of which some even have their sign reversed, hang on the overlap, and on giving electrons and holes the same relaxation time. r²SCAN can close a real gap. HSE06 gives these bands no gap.", "The bands have an overlap of 0.67 eV, against an overlap of 0.68 eV without spin–orbit coupling. A narrow gap or an overlap can change much with the method, and these results with it.", "The sums count the calculated bands' states within 1.2 eV of the band edges, with BoltzTraP2's limit on the Fermi function's argument (fd._FD_XMAX) set to 60. For the second set, our script finds the mean squared velocity at each energy in bins of 0.005 meV, on up to eight randomly shifted k-meshes.", "BoltzTraP2 interpolated the bands from 1,965 k-points that symmetry leaves distinct, and misses further points near the edges by about 3 meV. The crystal's lattice planes lie up to 16.6 Å apart, so each k-point near a band edge was put on a line of 16 across the zone, at right angles to those planes. As a check, the sums were repeated with lines of half as many, and with a Fourier series that is smoother from one line to the next, and on a coarser mesh of the interpolated bands, each time with other random shifts. That changes the given tables of Seebeck coefficients and conductivities by 4% or less, with a coefficient's size taken as at least 86 μV/K and at most 500.", "If the real crystal has a gap, even HSE06 may leave it too narrow or closed, since the structure was relaxed without one, which can move the bonds that set it.", "The undoped values hang on the overlap, and the coefficient above all on the assumption that electrons and holes have the same relaxation time.", "The highest power factor is sought among the dopings of 10¹⁷ to 10²¹ per cm³ that give the coefficient the carriers' own sign, and leave the Fermi level within 0.5 eV of the overlap. At 300, 600 and 900 K it is still rising at one of those limits. At 300, 600 and 900 K its coefficient is under 100 μV/K in size, so the carriers' own conduction of heat would leave a poor thermoelectric."]}, "run_times": {"this_property": ["r²SCAN+SOC single point with band energies, 6 runs (16 atoms, 120 k-points): from 92 s (bands at 28 k-points) to 4.7 min (bands at 125 k-points) on 16 vCPUs (Intel Xeon), summing to 21 min.", "r²SCAN+SOC single point with band energies, 7 runs (16 atoms, 120 k-points): from 2.9 min to 6.5 min (both of those: bands at 188 k-points) on 16 vCPUs (Intel Xeon), summing to 32 min.", "BoltzTraP2, band interpolation and Boltzmann transport, 4 runs (16 atoms, 18 bands): from 38 s to 86 s (both of those: 1,965 irreducible k-points) on 4 vCPUs, summing to 3.7 min.", "Together these used 14 vCPU-hours."]}}